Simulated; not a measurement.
{"formula": "Ba6CuAu", "space_group": "P-31c", "property": "relaxed structure and formation energy", "method": {"name": "r²SCAN", "program": "dft", "known_error": "On alloys and other crystals with few anions or none in our tests, it missed measured formation enthalpies by 0.05 eV per atom and volumes by 1.5% on average. Its competing phases and elements may have used any of our builds. Put on one zero, their energies agreed within 0.13 meV per atom in nine of ten, but about one magnetic run in fifty ended in another state."}, "notes": ["A learned potential took the relaxation's first steps, and DFT finished it. No distortion of lower symmetry was looked for, except any that an order of spins or orbitals brings, so the crystal may be unstable against one.", "The values with spin–orbit coupling rest on a further run, with no atom moved and the spins started along c. All the others leave it out.", "The hull is built from a list of measured and predicted phases of these elements, in the same method. Most of those were relaxed by a learned potential and then loosely by DFT, which in a few left the potential's cell as it was.", "In our tests the cohesive energies of 22 transition metals missed by 0.4 eV per atom on average, and a compound carries its elements' errors in proportion.", "The states at the Fermi level are averaged over about 0.1 eV.", "The formation energy is relative to bcc Ba, fcc Cu and fcc Au.", "Our list of phases has no other structure of this formula, so none was compared.", "r²SCAN can give a metal moments that are too large, or that the real one lacks, and can choose the wrong order."], "structure": {"cell": {"a": 8.056, "c": 15.16}, "sites": [["Ba", "12i", 0.005, 0.3335, 0.1233], ["Cu", "2b", 0, 0, 0], ["Au", "2c", "1/3", "2/3", 0.25]], "relaxed_in": "r²SCAN", "before_relaxation": {"source": "a calculated one from the Alexandria database", "space_group": "P-31c", "cell": {"a": 7.999, "c": 15.312}, "sites": [["Ba", "12i", 0.0012, 0.3311, 0.1245], ["Cu", "2b", 0, 0, 0], ["Au", "2c", "1/3", "2/3", 0.25]]}}, "values": {"formation_energy_eV_per_atom": -0.21, "energy_above_hull_meV_per_atom": 17, "cohesive_energy_eV_per_atom": 2.65, "band_gap_eV": 0.0, "states_at_fermi_level_per_eV_per_atom": 0.72, "unenhanced_sommerfeld_coefficient_mJ_per_K2_per_mol_of_atoms": 1.71, "density_g_per_cm3": 4.23, "volume_Å3_per_atom": 53.25, "magnetic_order": "ferromagnetic", "kind_of_order_is_decided_in_this_method": true, "net_moment_μB_per_formula_unit": 0.51, "formation_energy_with_spin_orbit_eV_per_atom": -0.209, "band_gap_with_spin_orbit_eV": 0.0, "states_at_fermi_level_with_spin_orbit_per_eV_per_atom": 0.74, "dimensions_of_bonding": 3, "is_polar": false, "nearest_neighbours_Å": {"Ba–Cu": 3.26, "Ba–Au": 3.28}, "neighbours": {"Ba": "1 Cu at 3.26 Å and 1 Au at 3.28 Å (Cu–Ba–Au 133°)", "Cu": "6 Ba at 3.26 Å [octahedron]", "Au": "6 Ba at 3.28 Å [octahedron]"}, "energy_above_that_mixture_meV_per_atom": 17}, "notes_on_the_results": {"notes": ["The relaxed crystal is itself among the listed phases, one from Alexandria."]}, "run_times": {"relaxation_and_ground_state": ["The learned potential PET-MAD, first guess at the structure, which DFT may not use (16 atoms): 11 s on 4 vCPUs (AMD EPYC).", "r²SCAN single point, 2 runs (16 atoms): 17 s (48 k-points, light settings) and 33 s (12 k-points, spin-polarised) on 4 vCPUs (AMD EPYC).", "r²SCAN single point, 7 runs (16 atoms, 48 k-points, spin-polarised, light settings): 18 to 57 s each on 16 vCPUs (AMD EPYC), summing to 4.0 min.", "r²SCAN relaxation, 8 runs (16 atoms): from 20 s (75 k-points, 5 steps) to 1.9 min (144 k-points, spin-polarised, 3 steps) on 16 vCPUs (AMD EPYC), summing to 9.2 min.", "r²SCAN single point with band energies (16 atoms, 144 k-points, bands at 51 k-points, spin-polarised): 2.5 min on 16 vCPUs (AMD EPYC).", "r²SCAN single point with density of states (16 atoms, 32 k-points, 256-point k-mesh for the density of states, spin-polarised): 48 s on 16 vCPUs (AMD EPYC).", "r²SCAN+SOC single point with density of states (16 atoms, 32 k-points, 256-point k-mesh for the density of states): 3.6 min on 16 vCPUs (AMD EPYC).", "Together these used 5.4 vCPU-hours."]}}